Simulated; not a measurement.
{"formula": "Ba2ZnSb2", "space_group": "Ibam", "property": "point defect", "of": {"defect": "Ba on Zn's site"}, "method": {"name": "r²SCAN+rVV10 supercell at one k-point, searched from several starting structures in PBEsol, corrected for its size, and set against HSE06's band edges", "program": "VASP 6.6.1, with our DFT code for the band edges and the permittivity, and pydefect 0.10.1 for the correction", "known_error": "This sort of defect wasn't checked systematically, but donors' levels deeper than 0.1 eV were 0.4 eV from measured ones on average, and anion vacancies' 0.6 eV; formation energies were 0.5 eV off for Schottky and Frenkel pairs, nearly all in halides, and a like calculation of neutral oxygen vacancies was 0.8 eV off."}, "notes": ["Charges from +2 to −2 were calculated, in a supercell of 50 atoms whose images lie 13.1 Å apart. There, at one mean-value k-point, away from Γ, VASP relaxed 13 defect structures with PBEsol, and then, with r²SCAN+rVV10, the best at each charge that the defect held. A relaxation stops, often at its first step in the second functional, once it is predicted to gain under 4 meV more in the first or 8 meV in the second, and that gain is counted. One that runs out of steps may have up to 50 meV left. The size correction (after Kumagai and Oba) uses a static permittivity of 16 to 23 by axis.", "An electron that might trap itself beside it wasn't sought. Only the nearest neighbours are listed, so longer bonds may be left out.", "The remaining notes are on the crystal's structure and ground state.", "Without spin–orbit coupling, a narrow gap in r²SCAN+rVV10 of a compound of Sb, Te, Hg or Tl can be too wide as well as too narrow.", "With spin–orbit coupling a gap in r²SCAN+rVV10 is usually too narrow, so it needn't be nearer the real one than the gap without."], "values": {"host_band_gap_eV": 0.8, "stable_charges": [0], "transition_levels": [], "formation_energy_with_fermi_level_at_valence_band_top_eV": {"0": 1.82}, "formation_energy_with_fermi_level_in_mid_gap_eV": 1.82, "growth_for_these_energies": {"favours_the_defect": "most", "chemical_potentials_from_elements_at_0_K_eV": {"Ba": -1.35, "Zn": -0.13}, "in_equilibrium_with": ["solid Ba₅Sb₄ from the Materials Project", "solid BaZn₁₃ from the Materials Project"]}, "opposite_growth": {"chemical_potentials_from_elements_at_0_K_eV": {"Ba": -2.12, "Zn": -0.07}, "in_equilibrium_with": ["solid BaZn₂Sb₂ from the Materials Project"], "adds_to_formation_energy_eV": 0.82}}, "structure": {"cell": {"a": 7.197, "b": 14.161, "c": 6.966}, "sites": [["Ba", "8j", 0.2038, 0.3632, 0], ["Zn", "4a", 0, 0, 0.25], ["Sb", "8j", 0.2054, 0.1104, 0]], "relaxed_in": "r²SCAN+rVV10", "starting_structure": "a measured one from the Crystallography Open Database"}, "ground_state": {"method": "r²SCAN+rVV10", "program": "our DFT code", "energy_above_hull_meV_per_atom": 0, "magnetic_order": "none"}, "notes_on_the_results": {"notes": ["Aligned by the mean electrostatic potential, HSE06's valence-band top lies 0.15 eV below r²SCAN+rVV10's, and its conduction-band bottom 0.16 eV above r²SCAN+rVV10's, whose gap is 0.48 eV with the supercell's settings. These values leave out spin–orbit coupling, which narrows the ground state's gap by 0.20 eV. Unless it is said below, a deep level stays put while those edges move, so its depth changes by that edge's shift.", "The defect is neutral at every Fermi level, with no level in the gap.", "At a charge of 0, it has 4 Sb at 3.14 Å, 4 Ba at 3.50 Å and 2 Zn at 3.52 Å, where Zn had 4 Sb at 2.77 Å, 4 Ba at 3.37 Å and 2 Zn at 3.48 Å."]}, "run_times": {"this_property": ["Our DFT code, r²SCAN single point, 2 runs (10 atoms): 12 s (32 k-points) and 15 s (128 k-points) on 4 vCPUs (AMD EPYC).", "Our DFT code, r²SCAN single point with band energies (10 atoms, 72 k-points, bands at 80 k-points): 10 s on 16 vCPUs (AMD EPYC).", "Our DFT code, r²SCAN single point with band energies, 2 runs (10 atoms): 9 s (48 k-points, bands at 4 k-points) and 18 s (72 k-points, bands at 22 k-points) on 4 vCPUs.", "Our DFT code, HSE06 single point with band energies (10 atoms, 48 k-points, bands at 2 k-points): 3.6 min on 16 vCPUs (AMD EPYC).", "Our DFT code, r²SCAN DFPT Γ-point phonons, permittivity and Born charges with their ground state (10 atoms, 128 k-points, further k-points of its own for the field's response): 8.3 min on 4 vCPUs (Intel Xeon 6975P-C).", "pydefect, finite-size charge corrections, 11 runs: 2 to 4 s each on 4 vCPUs (AMD EPYC), summing to 30 s.", "Its runs, timed or not, include those on the perfect crystal, and any on an element, but not those behind its hull of competing phases."]}}